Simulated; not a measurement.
{"material": "amorphous SiO₂/largely crystalline HfO₂ with an oxide layer of 50% La and 50% Zr", "family": "dipole layers between amorphous silica and largely crystalline hafnia", "design": {"dopant": "Zr", "codopant": "La", "share": 50}, "added_cations_1e14_per_cm2": {"La": 3.63, "Zr": 3.63}, "method": "Learned potentials made this structure. NEP89 quenched the two films, and PET-MAD relaxed them, and then, with every mass set to 25 u, melted the middle of the stack at 5000 K, held it at 3200 K for 4.5 ps, cooled it to 1400 K in 9 ps and then to 100 K, and relaxed it. r²SCAN at 500 eV (PAW, Γ point, dipole correction) then relaxed it for up to 12 steps, towards 0.12 eV/Å. Atoms tagged 0 stayed where the potentials put them, and those tagged 2 moved as one body. The undoped stacks' and crystalline oxides' values were calculated beforehand in the DFT code, with the same PAW files. A threshold shift is the vacuum step of a blank, which is the same stack with a layer of HfO₂, less this stack's.", "check_against_measurements": "This method missed its check: for six elements, differences between mean shifts were 0.32 V off, where 0.25 was allowed and predicting no change gives 0.44. That supports a large change's direction, and not its size. The other quantities are unchecked. No measured shift was compared for Zr.", "limits": "There is no silicon channel, gate metal or fixed charge, and the layer was put at the interface by hand. The potentials have no explicit long-range electrostatics. PET-MAD's energies favour large dipoles more than r²SCAN's do, so it probably exaggerates differences between layers. The slab's free faces can set its gap. The melt's height is fixed by an assumed volume for each oxide, which the added thickness mostly repeats.", "note": "This is one small glass. Its step scatters from glass to glass by 0.6 to 1.2 V, depending on the layer, so only the mean of many is a prediction. A state's shares are as the DFT code divides it among the atoms, and another division would give other shares.", "zero_of_the_shifts": "The blank only adds HfO₂ to HfO₂, which should shift nothing, yet its vacuum step lies 0.26 ± 0.05 V from that of the stack with no layer, for an unknown cause. So the zero of these shifts is unsure by about that much, and those from the blank were mostly more negative than the measured ones.", "threshold_shift_of_all_cells_V": {"mean": -0.437, "standard_error": 0.067, "cells": 128, "mean_from_the_stack_with_no_layer": -0.173}, "r2SCAN": {"vacuum_step_hafnia_less_silica_eV": 0.184, "slab_gap_eV": 4.114, "highest_filled_state_shares": {"Si": 0.0, "O": 0.95, "Hf": 0.05, "Zr": 0.0, "La": 0.0}, "lowest_empty_state_shares": {"Si": 0.0, "O": 0.36, "Hf": 0.63, "Zr": 0.01, "La": 0.0}, "threshold_shift_V": -0.581, "largest_force_left_eV_per_angstrom": 0.097, "dopants": {"La": {"effective_coordination_number": 5.64, "oxygen_bond_angstrom": 2.456, "share_of_its_oxygens_on_Si": 0.59, "share_of_its_oxygens_on_Hf": 0.5}, "Zr": {"effective_coordination_number": 5.25, "oxygen_bond_angstrom": 2.088, "share_of_its_oxygens_on_Si": 0.32, "share_of_its_oxygens_on_Hf": 0.68}}, "Si_O_Si_bridges": 41, "oxygens_on_one_Si": 15, "O_O_bonds": 0}, "structure_from_the_learned_potentials": {"cell_angstrom": [10.5, 10.5, 30.0], "elements": "Si O O Si Si Si Si O O Si Si O Si O O O O O O Si O O Si O O O O Si O Si O Si O O O O O O Si O O O Si O Si O Si Si O Si O Si Si O O Si O O O O O O O Si O Si O O O O O O O O O O Hf O O O O O O Hf Hf O Hf Hf Hf Hf O Hf O O Hf Hf Hf O O O O O O Hf Hf O O O O O O O Hf O O Hf O O O O O Hf O Hf O O O O O O O Hf O Hf O Hf Hf O O O Hf O Hf Hf O O O O Zr O Zr O O O La Zr O O O O O La O La Zr La", "tags": "1110011111001010100011011001101010001010101110000111001010011011011101011112112112111111121112112111212211211121221112212111221212211211211122111111111111111111111111", "positions_angstrom": [[2.411, 3.913, 16.348], [4.15, 4.022, 10.783], [3.85, 10.343, 12.042], [3.596, 3.694, 6.461], [5.059, 10.08, 8.281], [7.458, 3.335, 12.064], [3.265, 6.247, 11.291], [8.536, 2.011, 12.136], [8.918, 2.139, 16.846], [5.008, 10.409, 16.098], [6.963, 6.134, 8.049], [6.933, 4.547, 8.339], [0.419, 10.498, 10.876], [4.485, 0.013, 5.071], [5.912, 2.933, 12.275], [4.47, 0.942, 7.585], [4.863, 8.532, 13.796], [0.477, 1.61, 7.728], [4.698, 9.013, 7.133], [1.615, 8.083, 6.92], [3.779, 5.446, 12.633], [10.227, 5.75, 9.215], [4.222, 6.594, 6.414], [10.462, 3.952, 11.293], [7.771, 3.791, 10.555], [10.227, 4.294, 7.07], [6.672, 10.283, 8.448], [4.34, 8.738, 12.3], [3.303, 2.712, 12.855], [5.058, 1.201, 6.068], [10.455, 2.665, 13.781], [3.952, 9.093, 5.67], [9.97, 0.002, 9.576], [4.401, 7.62, 5.133], [2.312, 8.982, 5.711], [0.42, 6.954, 6.848], [3.077, 7.766, 11.96], [8.428, 6.353, 7.346], [4.25, 3.056, 9.494], [5.656, 6.439, 7.156], [1.883, 10.127, 10.346], [4.059, 3.789, 8.009], [3.349, 0.239, 10.486], [3.357, 1.744, 9.956], [7.14, 3.23, 9.185], [4.502, 2.638, 5.617], [7.608, 0.792, 7.549], [0.862, 3.185, 7.545], [8.03, 2.126, 8.42], [5.922, 6.996, 10.683], [4.733, 0.835, 14.746], [0.719, 4.784, 10.083], [9.959, 5.845, 7.587], [2.048, 3.235, 6.445], [5.663, 8.491, 11.358], [10.395, 0.1, 7.982], [6.875, 7.063, 9.377], [1.39, 3.783, 8.972], [3.802, 5.15, 5.813], [4.288, 9.772, 9.618], [6.514, 6.059, 11.83], [8.996, 0.065, 7.12], [0.597, 1.477, 11.57], [4.424, 3.828, 12.517], [0.916, 9.347, 7.721], [10.117, 2.621, 12.177], [5.758, 2.459, 9.455], [4.429, 6.527, 10.191], [6.688, 1.162, 6.233], [1.847, 5.738, 10.735], [2.917, 7.122, 7.329], [8.132, 4.187, 13.246], [4.09, 1.039, 20.981], [1.268, 3.88, 20.4], [1.412, 1.038, 20.679], [6.835, 0.385, 24.929], [8.085, 6.293, 16.945], [7.7, 0.369, 18.241], [8.765, 6.161, 23.289], [6.427, 4.188, 19.913], [2.926, 2.464, 15.861], [10.029, 4.121, 22.548], [1.187, 4.041, 17.387], [3.809, 0.941, 18.981], [4.846, 4.514, 18.67], [0.713, 9.169, 20.132], [6.961, 10.203, 20.081], [7.214, 6.058, 20.124], [0.309, 2.539, 21.644], [5.363, 5.962, 23.799], [3.727, 5.546, 20.056], [5.67, 2.345, 21.9], [3.861, 9.323, 16.295], [3.676, 9.553, 23.757], [10.118, 7.803, 19.144], [10.397, 6.03, 21.915], [7.702, 7.74, 22.583], [8.763, 8.075, 15.93], [8.936, 0.234, 14.797], [6.983, 2.244, 14.844], [6.748, 4.963, 24.773], [4.928, 1.068, 17.244], [0.468, 7.662, 23.053], [5.595, 10.004, 23.739], [4.18, 7.748, 19.584], [9.272, 7.687, 21.117], [7.509, 2.828, 22.839], [6.452, 6.109, 22.012], [6.516, 6.301, 15.713], [3.576, 8.007, 21.407], [2.087, 2.624, 22.674], [2.648, 8.024, 18.428], [2.84, 0.696, 22.501], [6.161, 8.032, 23.909], [3.81, 2.93, 19.281], [8.825, 2.98, 15.05], [8.098, 8.784, 13.206], [6.481, 0.417, 22.122], [4.721, 4.248, 22.776], [6.738, 8.299, 20.838], [3.609, 6.693, 24.301], [2.959, 4.38, 21.505], [10.284, 7.016, 13.929], [1.954, 9.11, 16.859], [8.644, 9.419, 23.2], [9.988, 0.953, 22.644], [4.948, 4.173, 14.219], [9.0, 2.548, 24.878], [6.514, 1.728, 20.014], [1.936, 5.787, 22.266], [4.556, 1.439, 23.325], [8.461, 9.994, 16.58], [9.106, 4.976, 15.526], [8.278, 1.077, 23.76], [10.296, 9.47, 17.695], [10.286, 9.435, 22.006], [8.402, 4.204, 23.974], [10.281, 6.408, 17.492], [4.997, 9.676, 19.266], [9.712, 2.465, 19.572], [2.559, 7.82, 23.057], [1.554, 9.751, 22.805], [10.442, 4.608, 18.958], [7.726, 2.627, 18.527], [2.071, 0.379, 18.099], [8.144, 7.41, 18.659], [8.449, 4.582, 18.109], [0.062, 9.572, 12.124], [5.175, 2.807, 15.651], [3.843, 4.624, 16.803], [0.494, 6.071, 15.54], [1.089, 9.832, 15.08], [6.516, 9.845, 15.882], [5.669, 6.473, 18.696], [6.833, 0.129, 13.49], [9.989, 9.027, 13.932], [6.177, 3.398, 17.346], [9.004, 5.211, 20.461], [9.002, 10.288, 20.376], [1.948, 4.78, 15.034], [0.666, 6.301, 19.89], [2.278, 1.192, 13.937], [2.007, 7.336, 15.832], [7.766, 6.503, 13.644], [0.178, 0.475, 19.217], [4.17, 6.455, 14.956]]}, "structure_after_r2SCAN": {"cell_angstrom": [10.5, 10.5, 30.0], "elements": "Si O O Si Si Si Si O O Si Si O Si O O O O O O Si O O Si O O O O Si O Si O Si O O O O O O Si O O O Si O Si O Si Si O Si O Si Si O O Si O O O O O O O Si O Si O O O O O O O O O O Hf O O O O O O Hf Hf O Hf Hf Hf Hf O Hf O O Hf Hf Hf O O O O O O Hf Hf O O O O O O O Hf O O Hf O O O O O Hf O Hf O O O O O O O Hf O Hf O Hf Hf O O O Hf O Hf Hf O O O O Zr O Zr O O O La Zr O O O O O La O La Zr La", "tags": "1110011111001010100011011001101010001010101110000111001010011011011101011112112112111111121112112111212211211121221112212111221212211211211122111111111111111111111111", "positions_angstrom": [[2.358, 4.17, 16.302], [4.18, 4.101, 10.756], [3.94, 10.44, 12.018], [3.596, 3.694, 6.461], [5.059, 10.08, 8.281], [7.468, 3.546, 12.079], [3.258, 6.367, 11.231], [8.519, 2.192, 12.239], [8.97, 2.618, 16.903], [4.942, 10.66, 16.076], [6.963, 6.134, 8.049], [6.933, 4.547, 8.339], [0.4, 10.567, 10.908], [4.485, 0.013, 5.071], [5.934, 3.116, 12.306], [4.47, 0.942, 7.585], [4.901, 8.611, 13.746], [0.477, 1.61, 7.728], [4.698, 9.013, 7.133], [1.615, 8.083, 6.92], [3.749, 5.57, 12.574], [10.221, 5.758, 9.207], [4.222, 6.594, 6.414], [10.504, 4.033, 11.306], [7.817, 3.836, 10.534], [10.227, 4.294, 7.07], [6.672, 10.283, 8.448], [4.396, 8.828, 12.25], [3.292, 2.847, 12.816], [5.058, 1.201, 6.068], [10.469, 2.845, 13.828], [3.952, 9.093, 5.67], [9.983, 0.036, 9.58], [4.401, 7.62, 5.133], [2.312, 8.982, 5.711], [0.42, 6.954, 6.848], [3.105, 7.892, 11.888], [8.428, 6.353, 7.346], [4.27, 3.099, 9.505], [5.656, 6.439, 7.156], [1.883, 10.223, 10.413], [4.059, 3.789, 8.009], [3.359, 0.306, 10.492], [3.36, 1.802, 9.946], [7.155, 3.239, 9.196], [4.502, 2.638, 5.617], [7.608, 0.792, 7.549], [0.862, 3.185, 7.545], [8.03, 2.126, 8.42], [5.928, 7.024, 10.655], [4.744, 1.103, 14.726], [0.742, 4.822, 10.068], [9.959, 5.845, 7.587], [2.048, 3.235, 6.445], [5.702, 8.531, 11.301], [10.395, 0.1, 7.982], [6.896, 7.076, 9.361], [1.39, 3.783, 8.972], [3.802, 5.15, 5.813], [4.25, 9.807, 9.603], [6.49, 6.083, 11.812], [8.996, 0.065, 7.12], [0.531, 1.541, 11.628], [4.417, 3.969, 12.506], [0.916, 9.347, 7.721], [10.121, 2.744, 12.234], [5.773, 2.477, 9.49], [4.433, 6.598, 10.134], [6.688, 1.162, 6.233], [1.857, 5.83, 10.661], [2.917, 7.122, 7.329], [8.169, 4.424, 13.224], [4.115, 1.263, 20.956], [1.275, 4.214, 20.368], [1.412, 1.351, 20.628], [6.863, 0.704, 24.9], [7.858, 6.543, 17.006], [7.73, 0.662, 18.201], [8.793, 6.48, 23.26], [6.325, 4.425, 20.039], [2.848, 2.704, 15.856], [10.057, 4.44, 22.519], [1.101, 4.393, 17.297], [3.773, 1.182, 18.978], [4.824, 4.745, 18.676], [0.711, 9.469, 20.088], [6.964, 10.486, 20.06], [7.217, 6.272, 20.123], [0.326, 2.856, 21.608], [5.391, 6.28, 23.77], [3.777, 5.856, 20.038], [5.713, 2.683, 21.854], [3.728, 9.637, 16.15], [3.703, 9.872, 23.728], [10.042, 8.1, 19.16], [10.432, 6.351, 21.914], [7.73, 8.058, 22.554], [8.63, 8.192, 15.94], [8.895, 0.395, 14.925], [6.986, 2.505, 14.918], [6.775, 5.282, 24.744], [4.867, 1.323, 17.22], [0.495, 7.981, 23.024], [5.623, 10.323, 23.71], [4.284, 8.018, 19.575], [9.274, 8.002, 21.116], [7.537, 3.147, 22.81], [6.505, 6.393, 22.0], [6.343, 6.511, 15.687], [3.597, 8.31, 21.365], [2.115, 2.944, 22.645], [2.79, 8.321, 18.399], [2.867, 1.015, 22.472], [6.189, 8.351, 23.88], [3.778, 3.176, 19.296], [8.81, 3.265, 15.073], [8.048, 9.022, 13.248], [6.508, 0.736, 22.092], [4.749, 4.567, 22.746], [6.688, 8.584, 20.824], [3.636, 7.012, 24.272], [2.977, 4.689, 21.497], [10.214, 7.21, 14.014], [1.896, 9.335, 16.868], [8.672, 9.738, 23.171], [10.016, 1.272, 22.615], [4.891, 4.349, 14.203], [9.028, 2.868, 24.849], [6.514, 1.992, 19.977], [1.964, 6.106, 22.237], [4.583, 1.758, 23.296], [8.356, 10.074, 16.617], [8.938, 5.253, 15.588], [8.305, 1.396, 23.73], [10.262, 9.694, 17.668], [10.317, 9.758, 21.984], [8.429, 4.523, 23.945], [10.146, 6.632, 17.568], [5.025, 9.967, 19.198], [9.693, 2.772, 19.595], [2.586, 8.139, 23.028], [1.582, 10.07, 22.776], [10.402, 4.938, 18.968], [7.733, 2.908, 18.533], [2.029, 0.631, 18.078], [8.072, 7.784, 18.656], [8.287, 4.932, 18.248], [0.018, 9.612, 12.121], [5.155, 3.05, 15.683], [3.793, 4.844, 16.805], [0.393, 6.248, 15.652], [1.05, 10.018, 15.054], [6.422, 10.029, 15.909], [5.759, 6.665, 18.594], [6.836, 0.394, 13.521], [9.956, 9.193, 13.966], [6.139, 3.647, 17.381], [9.025, 5.528, 20.478], [9.005, 10.556, 20.339], [1.913, 5.056, 14.998], [0.657, 6.625, 19.884], [2.282, 1.356, 13.971], [1.883, 7.532, 15.936], [7.66, 6.734, 13.681], [0.174, 0.761, 19.173], [4.05, 6.644, 14.918]]}, "run_times": ["melt and quench of 2 cells with the learned potential PET-MAD, 64 runs (166 atoms): 2,901 to 5,282 s each on 4 vCPUs (AMD EPYC, Intel Xeon).", "r²SCAN relaxation, 128 runs (166 atoms): 140 to 1,942 s each on 16 vCPUs (AMD EPYC, Intel Xeon).", "HSE06 single point, 4 runs (166 atoms): 425 to 568 s each on 16 vCPUs (AMD EPYC)."]}